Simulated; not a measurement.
{"formula": "CaAg2Au", "space_group": "Cmcm", "property": "relaxed structure and formation energy", "method": {"name": "r²SCAN", "program": "dft", "known_error": "On alloys and other crystals with few anions or none in our tests, it missed measured formation enthalpies by 0.05 eV per atom and volumes by 1.5% on average. Its competing phases and elements may have used any of our builds. Put on one zero, their energies agreed within 0.13 meV per atom in nine of ten, but about one magnetic run in fifty ended in another state."}, "notes": ["A learned potential took the relaxation's first steps, and DFT finished it. No distortion of lower symmetry was looked for, except any that an order of spins or orbitals brings, so the crystal may be unstable against one.", "The values with spin–orbit coupling rest on a further run, with no atom moved. All the others leave it out.", "The hull is built from a list of measured and predicted phases of these elements, in the same method. Most of those were relaxed by a learned potential and then loosely by DFT, which in a few left the potential's cell as it was.", "In our tests the cohesive energies of 22 transition metals missed by 0.4 eV per atom on average, and a compound carries its elements' errors in proportion.", "The states at the Fermi level are averaged over about 0.1 eV.", "The formation energy is relative to fcc Ca, fcc Ag and fcc Au.", "Our list of phases has no other structure of this formula, so none was compared."], "structure": {"cell": {"a": 4.467, "b": 10.227, "c": 7.526}, "sites": [["Ca", "4c", 0, 0.0742, 0.25], ["Ag", "8f", 0, 0.3716, 0.0589], ["Au", "4c", 0, 0.7806, 0.25]], "relaxed_in": "r²SCAN", "before_relaxation": {"source": "a calculated one from the Alexandria database", "space_group": "Cmcm", "cell": {"a": 4.399, "b": 10.222, "c": 7.899}, "sites": [["Ca", "4c", 0, 0.0688, 0.25], ["Ag", "8f", 0, 0.3687, 0.057], ["Au", "4c", 0, 0.7742, 0.25]]}}, "values": {"formation_energy_eV_per_atom": -0.392, "energy_above_hull_meV_per_atom": 43, "cohesive_energy_eV_per_atom": 3.2, "band_gap_eV": 0.0, "states_at_fermi_level_per_eV_per_atom": 0.32, "unenhanced_sommerfeld_coefficient_mJ_per_K2_per_mol_of_atoms": 0.75, "density_g_per_cm3": 8.75, "volume_Å3_per_atom": 21.49, "magnetic_order": "none", "formation_energy_with_spin_orbit_eV_per_atom": -0.391, "band_gap_with_spin_orbit_eV": 0.0, "states_at_fermi_level_with_spin_orbit_per_eV_per_atom": 0.32, "dimensions_of_bonding": 3, "is_polar": false, "nearest_neighbours_Å": {"Ag–Ag": 2.77, "Ag–Au": 2.8, "Ca–Au": 3.0}, "neighbours": {"Ca": "3 Au (1 at 3.00 and 2 at 3.07 Å) and 10 Ag (4 at 3.27, 2 at 3.36 and 4 at 3.37 Å)", "Ag": "2 Ag at 2.77 and 2.88 Å, 3 Au (1 at 2.80 and 2 at 2.81 Å) and 5 Ca (2 at 3.27, 1 at 3.36 and 2 at 3.37 Å)", "Au": "6 Ag (2 at 2.80 and 4 at 2.81 Å) and 3 Ca (1 at 3.00 and 2 at 3.07 Å)"}, "lowest_mixture_of_other_formulas": [{"formula": "CaAgAu", "space_group": "Pnma", "share_of_atoms": 0.75, "formation_energy_eV_per_atom": -0.579, "structure_is_by_analogy": true}, {"formula": "Ag", "share_of_atoms": 0.25}], "energy_above_that_mixture_meV_per_atom": 43}, "notes_on_the_results": {"notes": ["No lower state came from starting with parallel spins."]}, "run_times": {"relaxation_and_ground_state": ["The learned potential PET-MAD, first guess at the structure, which DFT may not use (8 atoms): 12 s on 4 vCPUs (AMD EPYC).", "r²SCAN single point, 5 runs (8 atoms): from 6 s (240 k-points, light settings) to 47 s (240 k-points, spin-polarised, light settings) on 4 vCPUs, summing to 1.9 min.", "r²SCAN relaxation (8 atoms, 240 k-points, 5 steps): 12 s on 16 vCPUs (Intel Xeon).", "r²SCAN single point with band energies (8 atoms, 288 k-points, bands at 244 k-points): 13 s on 16 vCPUs (AMD EPYC).", "r²SCAN single point with density of states (8 atoms, 108 k-points, 864-point k-mesh for the density of states): 12 s on 4 vCPUs (AMD EPYC).", "r²SCAN+SOC single point with density of states (8 atoms, 108 k-points, 864-point k-mesh for the density of states): 17 s on 16 vCPUs (AMD EPYC).", "Together these used 20 vCPU-minutes."]}}